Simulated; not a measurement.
{"series": "A molecule breaks one of a surface atom's bonds (the etchant: HF; the surface: Si₀.₅Ge₀.₅(100), with OH on each dimer's Si and H on its Ge, on alternate sides of the row; the site: 2; the bond: to *Ge (a back bond); the atom's end groups: (OH); the atom's bonds to the solid: 3)", "what_changes": "the proton's relay", "about": "These values are gathered from the members' own records, and the series may have further members that aren't given here. A pair of members is compared in the methods that have both. The methods disagree on it if two put it in opposite orders, each by more than any stated margin, and it's otherwise too close to tell if one is within that margin. Signs are counted likewise. A percentage is null where the mean size is within the margin. Agreement between methods doesn't show that they're right.", "quantities": [{"quantity": "the barrier from the lowest earlier minimum on the surface to the saddle, in eV"}, {"quantity": "the largest rise on the whole way from the reactants to the products, any desorption included, in eV"}, {"quantity": "the saddle's energy from the gas, in eV"}, {"quantity": "the adsorption energy, in eV", "methods_and_checks": ["Plane-wave PAW DFT on slabs in VASP 6.6.1, with no zero-point terms. A learned potential proposed the structures, r²SCAN+rVV10 converged them, and any other method is a single point on those. Where 17 saddles from the same search were set against experiments, mostly for small molecules on silicon and metals, r²SCAN+rVV10's energy from the gas was off by 0.38 eV on average (70% of their mean size), and too low in 16. Against seven measured activation energies of eliminations from silanes, halodisilanes and germanes in the gas, r²SCAN+rVV10 with zero-point terms was off by 0.18 eV on average (8%), and missed our mark on the changes between like reactions (0.28 eV off, or about 100% of their mean size). On those molecules ωB97M-V (7%) and CCSD(T) (5%) met our marks. The highest step of one atom's removal didn't predict the measured activation energies of eight whole etches of Si and SiO₂, and missed our mark. Three of those, all by halogens or their atoms, had a stage for which no path to a stable product was found, and the other five were off by 0.8 eV on average (about 80%). These checks, and any counts of repeated searches, are from calculations in our DFT code, another code. The quickest 26 of 28 steps that were searched afresh in both codes had the same sort of outcome, though in one a search found only a part of the path. Their r²SCAN+rVV10 barriers and other energies differed by a mean 0.018 eV (under 2%), and by at most 0.05 eV but for two reaction energies (0.13 and 0.28 eV), whose searches probably found different products. The other 2 weren't compared. RPBE has no dispersion term, so can put a state that dispersion binds, as it does a large adsorbed molecule, far too high. The methods' agreement is therefore also counted without it. A value “on a cluster” is a hybrid's on the slab, corrected to the named method on a cluster that is cut from it, and so isn't independent of that hybrid's."], "members": [{"member": "HF", "note": "Its own record lists a doubt.", "r²SCAN+rVV10": -1.46, "HSE06-D3(BJ)": -1.32, "rev-vdW-DF2": -1.38, "RPBE": -0.69, "ωB97M-V on a cluster": -1.32}, {"member": "H₂O", "note": "Its own record lists a doubt.", "r²SCAN+rVV10": -1.33, "HSE06-D3(BJ)": -1.19, "rev-vdW-DF2": -1.22, "RPBE": -0.59, "ωB97M-V on a cluster": -1.15}, {"member": "none", "note": "Its own record lists a doubt.", "r²SCAN+rVV10": -0.72, "HSE06-D3(BJ)": -0.65, "rev-vdW-DF2": -0.67, "RPBE": -0.32, "ωB97M-V on a cluster": -0.63}], "agreement": {"margin": 0.03, "all methods but RPBE and ωB97M-V on a cluster": {"on_each_member's_sign": {"agree": 3, "disagree": 0}, "on_each_pair's_order": {"agree": 3, "disagree": 0}}, "all methods": {"on_each_member's_sign": {"agree": 3, "disagree": 0}, "on_each_pair's_order": {"agree": 3, "disagree": 0}}, "HSE06-D3(BJ) against r²SCAN+rVV10": {"on_each_member's_sign": {"agree": 3, "disagree": 0}, "on_each_pair's_order": {"agree": 3, "disagree": 0}, "mean_difference": 0.117, "mean_absolute_difference_as_percent_of_the_mean_size": 10.0, "mean_absolute_difference_in_changes_between_members_as_percent_of_their_mean_size": 9.5}, "rev-vdW-DF2 against r²SCAN+rVV10": {"on_each_member's_sign": {"agree": 3, "disagree": 0}, "on_each_pair's_order": {"agree": 3, "disagree": 0}, "mean_difference": 0.08, "mean_absolute_difference_as_percent_of_the_mean_size": 6.8, "mean_absolute_difference_in_changes_between_members_as_percent_of_their_mean_size": 8.1}, "RPBE against r²SCAN+rVV10": {"on_each_member's_sign": {"agree": 3, "disagree": 0}, "on_each_pair's_order": {"agree": 3, "disagree": 0}, "mean_difference": 0.637, "mean_absolute_difference_as_percent_of_the_mean_size": 54.4, "mean_absolute_difference_in_changes_between_members_as_percent_of_their_mean_size": 50.0}, "ωB97M-V on a cluster against r²SCAN+rVV10": {"on_each_member's_sign": {"agree": 3, "disagree": 0}, "on_each_pair's_order": {"agree": 3, "disagree": 0}, "mean_difference": 0.137, "mean_absolute_difference_as_percent_of_the_mean_size": 11.7, "mean_absolute_difference_in_changes_between_members_as_percent_of_their_mean_size": 12.2}}}, {"quantity": "the reaction energy, in eV", "methods_and_checks": ["Plane-wave PAW DFT on slabs in VASP 6.6.1, with no zero-point terms. A learned potential proposed the structures, r²SCAN+rVV10 converged them, and any other method is a single point on those. Where 17 saddles from the same search were set against experiments, mostly for small molecules on silicon and metals, r²SCAN+rVV10's energy from the gas was off by 0.38 eV on average (70% of their mean size), and too low in 16. Against seven measured activation energies of eliminations from silanes, halodisilanes and germanes in the gas, r²SCAN+rVV10 with zero-point terms was off by 0.18 eV on average (8%), and missed our mark on the changes between like reactions (0.28 eV off, or about 100% of their mean size). On those molecules ωB97M-V (7%) and CCSD(T) (5%) met our marks. The highest step of one atom's removal didn't predict the measured activation energies of eight whole etches of Si and SiO₂, and missed our mark. Three of those, all by halogens or their atoms, had a stage for which no path to a stable product was found, and the other five were off by 0.8 eV on average (about 80%). These checks, and any counts of repeated searches, are from calculations in our DFT code, another code. The quickest 26 of 28 steps that were searched afresh in both codes had the same sort of outcome, though in one a search found only a part of the path. Their r²SCAN+rVV10 barriers and other energies differed by a mean 0.018 eV (under 2%), and by at most 0.05 eV but for two reaction energies (0.13 and 0.28 eV), whose searches probably found different products. The other 2 weren't compared. RPBE has no dispersion term, so can put a state that dispersion binds, as it does a large adsorbed molecule, far too high. The methods' agreement is therefore also counted without it. A value “on a cluster” is a hybrid's on the slab, corrected to the named method on a cluster that is cut from it, and so isn't independent of that hybrid's. A relay comes back unchanged, so it can't change this energy. Any differences here only show which forms of the surface and the product each case's search found."], "members": [{"member": "HF", "note": "Its own record lists a doubt. It's to the lowest product found. The path's own is -0.65 eV in r²SCAN+rVV10.", "r²SCAN+rVV10": -0.79, "HSE06-D3(BJ)": -0.57, "rev-vdW-DF2": -0.62, "RPBE": -0.19}, {"member": "H₂O", "note": "Its own record lists a doubt.", "r²SCAN+rVV10": -0.77, "HSE06-D3(BJ)": -0.55, "rev-vdW-DF2": -0.6, "RPBE": -0.17, "ωB97M-V on a cluster": -0.75}, {"member": "none", "note": "Its own record lists a doubt.", "r²SCAN+rVV10": -0.79, "HSE06-D3(BJ)": -0.57, "rev-vdW-DF2": -0.62, "RPBE": -0.19, "ωB97M-V on a cluster": -0.76}], "agreement": {"margin": 0.03, "all methods but RPBE and ωB97M-V on a cluster": {"on_each_member's_sign": {"agree": 3, "disagree": 0}, "on_each_pair's_order": {"agree": 0, "disagree": 0, "too_close_to_tell": 3}}, "all methods": {"on_each_member's_sign": {"agree": 3, "disagree": 0}, "on_each_pair's_order": {"agree": 0, "disagree": 0, "too_close_to_tell": 3}}, "HSE06-D3(BJ) against r²SCAN+rVV10": {"on_each_member's_sign": {"agree": 3, "disagree": 0}, "on_each_pair's_order": {"agree": 0, "disagree": 0, "too_close_to_tell": 3}, "mean_difference": 0.22, "mean_absolute_difference_as_percent_of_the_mean_size": 28.1, "mean_absolute_difference_in_changes_between_members_as_percent_of_their_mean_size": null}, "rev-vdW-DF2 against r²SCAN+rVV10": {"on_each_member's_sign": {"agree": 3, "disagree": 0}, "on_each_pair's_order": {"agree": 0, "disagree": 0, "too_close_to_tell": 3}, "mean_difference": 0.17, "mean_absolute_difference_as_percent_of_the_mean_size": 21.7, "mean_absolute_difference_in_changes_between_members_as_percent_of_their_mean_size": null}, "RPBE against r²SCAN+rVV10": {"on_each_member's_sign": {"agree": 3, "disagree": 0}, "on_each_pair's_order": {"agree": 0, "disagree": 0, "too_close_to_tell": 3}, "mean_difference": 0.6, "mean_absolute_difference_as_percent_of_the_mean_size": 76.6, "mean_absolute_difference_in_changes_between_members_as_percent_of_their_mean_size": null}, "ωB97M-V on a cluster against r²SCAN+rVV10": {"on_each_member's_sign": {"agree": 2, "disagree": 0}, "on_each_pair's_order": {"agree": 0, "disagree": 0, "too_close_to_tell": 1}, "mean_difference": 0.025, "mean_absolute_difference_as_percent_of_the_mean_size": 3.2, "mean_absolute_difference_in_changes_between_members_as_percent_of_their_mean_size": null}}}]}